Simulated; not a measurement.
{"formula": "Rh3AuB", "space_group": "R-3m", "property": "relaxed structure and formation energy", "method": {"name": "r²SCAN", "program": "dft", "known_error": "On alloys and other crystals with few anions or none in our tests, it missed measured formation enthalpies by 0.05 eV per atom and volumes by 1.5% on average. Its competing phases and elements may have used any of our builds. Put on one zero, their energies agreed within 0.13 meV per atom in nine of ten, but about one magnetic run in fifty ended in another state."}, "notes": ["A learned potential took the relaxation's first steps, and DFT finished it. No distortion of lower symmetry was looked for, except any that an order of spins or orbitals brings, so the crystal may be unstable against one.", "The values with spin–orbit coupling rest on a further run, with no atom moved. All the others leave it out.", "The hull is built from a list of measured and predicted phases of these elements, in the same method. Most of those were relaxed by a learned potential and then loosely by DFT, which in a few left the potential's cell as it was.", "In our tests the cohesive energies of 22 transition metals missed by 0.4 eV per atom on average, and a compound carries its elements' errors in proportion.", "The states at the Fermi level are averaged over about 0.1 eV.", "The formation energy is relative to fcc Rh, fcc Au and α-rhombohedral B.", "Our list of phases has no other structure of this formula, so none was compared."], "values": {"formation_energy_eV_per_atom": -0.118, "energy_above_hull_meV_per_atom": 71, "cohesive_energy_eV_per_atom": 5.31, "band_gap_eV": 0.0, "states_at_fermi_level_per_eV_per_atom": 0.81, "unenhanced_sommerfeld_coefficient_mJ_per_K2_per_mol_of_atoms": 1.9, "density_g_per_cm3": 12.7, "volume_Å3_per_atom": 13.51, "magnetic_order": "none", "formation_energy_with_spin_orbit_eV_per_atom": -0.124, "band_gap_with_spin_orbit_eV": 0.0, "states_at_fermi_level_with_spin_orbit_per_eV_per_atom": 0.82, "dimensions_of_bonding": 3, "is_polar": false, "nearest_neighbours_Å": {"Rh–B": 2.1, "Rh–Au": 2.76}, "neighbours": {"Rh": "2 B at 2.10 and 2.12 Å (98° apart), 7 Rh (2 at 2.74, 3 at 2.78 and 2 at 2.83 Å) and 3 Au (2 at 2.76 and 1 at 2.84 Å)", "Au": "9 Rh (6 at 2.76 and 3 at 2.84 Å) and 1 Au at 2.78 Å", "B": "6 Rh (3 at 2.10 and 3 at 2.12 Å) [BRh₆ trigonal prism]"}, "lowest_mixture_of_other_formulas": [{"formula": "Rh2B", "space_group": "P2_1/m", "share_of_atoms": 0.6, "formation_energy_eV_per_atom": -0.316, "structure_is_from": "our own calculations"}, {"formula": "Au", "share_of_atoms": 0.2}, {"formula": "Rh", "share_of_atoms": 0.2}], "energy_above_that_mixture_meV_per_atom": 71}, "structure": {"cell": {"a": 5.517, "c": 15.371}, "sites": [["Rh", "18h", 0.1656, 0.8344, 0.4237], ["Au", "6c", 0, 0, 0.0904], ["B", "6c", 0, 0, 0.3336]], "relaxed_in": "r²SCAN", "before_relaxation": {"source": "a calculated one from the Alexandria database", "space_group": "R-3m", "cell": {"a": 5.574, "c": 15.51}, "sites": [["Rh", "18h", 0.1652, 0.8348, 0.4237], ["Au", "6c", 0, 0, 0.09], ["B", "6c", 0, 0, 0.3332]]}}, "notes_on_the_results": {"notes": ["No lower state came from starting with parallel or opposed spins. The first, coarse run had moments, which died in the relaxation."]}, "run_times": {"relaxation_and_ground_state": ["The learned potential PET-MAD, first guess at the structure, which DFT may not use (10 atoms): 9 s on 4 vCPUs (Intel Xeon).", "r²SCAN single point, 8 runs (10 atoms): from 15 s (320 k-points, light settings) to 43 s (320 k-points, spin-polarised, light settings) on 4 vCPUs (Intel Xeon), summing to 3.6 min.", "r²SCAN single point, 4 runs (spin-polarised, light settings): from 8 s to 10 s (both of those: 20 atoms, 200 k-points) on 16 vCPUs (AMD EPYC), summing to 35 s.", "r²SCAN relaxation, 3 runs (10 atoms): from 7 s (9×9×9 k-mesh, 4 steps) to 8 s (320 k-points, spin-polarised, 6 steps) on 16 vCPUs (AMD EPYC), summing to 23 s.", "r²SCAN single point with band energies (10 atoms, 7×7×7 k-mesh, bands at 189 k-points): 8 s on 16 vCPUs (AMD EPYC).", "r²SCAN single point with density of states (10 atoms, 196 k-points, 1,568-point k-mesh for the density of states): 11 s on 16 vCPUs (Intel Xeon).", "r²SCAN+SOC single point with density of states (10 atoms, 196 k-points, 1,568-point k-mesh for the density of states): 37 s on 16 vCPUs (Intel Xeon).", "Together these used 46 vCPU-minutes."]}}